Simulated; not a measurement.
{"formula": "CaRu4As12", "space_group": "Im-3", "property": "plasma frequency and Fermi velocity", "method": {"name": "r²SCAN", "program": "The DFT code and BoltzTraP2 26.3.1", "known_error": "In our tests on 28 metals, its plasma frequencies missed the measured ones by 13% in the median and were mostly too high, most of all in the magnets Fe and FeSn, at 1.7 and 2.6 times the measured."}, "notes": ["BoltzTraP2 interpolated the bands from 119 irreducible k-points. The sums over the Fermi surface are at 300 K, without spin–orbit coupling. The plasma frequency is Drude's, unscreened. All electrons are taken to have one mean free path λ, which isn't calculated. Correlations that make electrons heavier are left out."], "structure": {"cell": {"a": 8.532}, "sites": [["Ca", "2a", 0, 0, 0], ["Ru", "8c", 0.25, 0.25, 0.25], ["As", "24g", 0, 0.1492, 0.351]], "relaxed_in": "r²SCAN", "starting_structure": "a calculated one from the Alexandria database"}, "values": {"plasma_frequency_eV": 1.6, "rms_fermi_velocity_1e5_m_per_s": 2.66, "resistivity_times_mean_free_path_1e-16_ohm_m2": 59.9}, "ground_state": {"method": "r²SCAN", "program": "dft", "energy_above_hull_meV_per_atom": 23, "magnetic_order": "none"}, "notes_on_the_results": {"notes": ["On their own k-mesh, these sums have 0.25 states per eV and atom at the Fermi level."]}, "run_times": {"this_property": ["r²SCAN single point with band energies, 5 runs (17 atoms, 6×6×6 k-mesh): from 6 s (bands at 23 k-points) to 37 s (bands at 320 k-points) on 16 vCPUs (AMD EPYC), summing to 1.7 min.", "BoltzTraP2, band interpolation and Boltzmann transport, 3 runs (17 atoms, 7 bands): from 3 s (23 irreducible k-points) to 3 s (119 irreducible k-points) on 4 vCPUs (AMD EPYC), summing to 9 s.", "Together these used 28 vCPU-minutes."]}}